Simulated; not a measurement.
{"formula": "Ti2Nb4Al3C3", "space_group": "C2/c", "property": "Bader charges", "method": {"name": "r²SCAN, with Bader's analysis of the density", "program": "our DFT code", "known_error": "In our tests on over 100 crystals, our DFT code's and VASP's mean charges of an element differed by 0.01 e in the median, and by about 0.3 e at most, in perchlorates, where our DFT code's match a calculation with all the electrons."}, "notes": ["A Bader charge is not an oxidation state: in a salt it's usually smaller, and in an alloy it also counts how the atoms share the space.", "Our own script averages the atoms' charges, and gives any maximum of the density on a bond between two like atoms of a non-metal or metalloid to those atoms.", "Electrons between the atoms, as in an electride, count as an atom's unless the density has a maximum there."], "values": {"mean_charges_e": {"Ti": 1.43, "Nb": 1.07, "Al": -0.48, "C": -1.9}, "mean_basin_volumes_Å3": {"Ti": 9.9, "Nb": 14.8, "Al": 19.3, "C": 11.5}}, "structure": {"cell": {"a": 9.242, "b": 5.337, "c": 14.235, "beta": 102.5}, "sites": [["Ti", "8f", 0.0544, 0.0829, 0.9138], ["Nb", "8f", 0.1128, 0.4159, 0.0887], ["Nb", "8f", 0.2209, 0.4171, 0.4112], ["Al", "4e", 0, 0.5925, 0.25], ["Al", "8f", 0.1622, 0.0788, 0.2502], ["C", "4c", 0.25, 0.25, 0], ["C", "8f", 0.0824, 0.2471, 0.5]], "relaxed_in": "r²SCAN", "starting_structure": "a calculated one from the Open Quantum Materials Database"}, "ground_state": {"method": "r²SCAN", "program": "our DFT code", "energy_above_hull_meV_per_atom": 6, "magnetic_order": "none"}, "run_times": {"this_property": ["Our DFT code, r²SCAN single point with Bader charges (24 atoms, 243 k-points): 28 s on 16 vCPUs (AMD EPYC)."]}}